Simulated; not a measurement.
{"formula": "PtSi", "space_group": "Pnma", "property": "phonon-limited electrical resistivity", "method": {"name": "An attempt at harmonic phonons and their coupling to the electrons by linear response in r²SCAN, without spin–orbit coupling", "program": "dft", "known_error": "In our tests, several metals that have been made had an imaginary phonon in PBEsol, and of the 48 that didn't, three had one in r²SCAN."}, "values": {"resistivity_300K_microohm_cm": null}, "structure": {"cell": {"a": 5.614, "b": 3.609, "c": 5.955}, "sites": [["Pt", "4c", 0.0065, 0.25, 0.194], ["Si", "4c", 0.3219, 0.25, 0.9176]], "relaxed_in": "r²SCAN", "starting_structure": "a measured one from the Crystallography Open Database"}, "measured": ["The measured resistivity is 31 μΩ cm, at an unstated temperature, by four-point probe, on a film (Cleary et al., Journal of the Optical Society of America B, 2010).", "A measured resistivity includes scattering by defects, and in a magnet by spins."], "ground_state": {"method": "r²SCAN", "program": "dft", "energy_above_hull_meV_per_atom": 0, "magnetic_order": "none"}, "notes_on_the_results": {"notes": ["No value is given. In r²SCAN it has an imaginary harmonic phonon, of 3.7i meV at Γ. The crystal may distort, or be held by its atoms' own motion, or the functional may be wrong. A mode this small can also come from too few k-points. In that phonon, Pt has 77% of the atoms' mean square displacement and Si 23%. That displacement is 100% along b. Of the mean square motion between Pt and its nearest neighbours (Si), 7% is along the bonds and the rest across them. The run stops at the first plainly imaginary phonon, so any that it hadn't reached may be more so. Spin–orbit coupling is left out, which may matter with Pt."]}, "run_times": {"this_property": ["r²SCAN single point, 2 runs (8 atoms): 5 s (72 k-points) and 22 s (756 k-points) on 4 vCPUs.", "r²SCAN relaxation (8 atoms, 320 k-points, 2 steps): 5 s on 16 vCPUs (AMD EPYC).", "r²SCAN DFPT electron–phonon coupling with its ground state, Boltzmann resistivity and Eliashberg equations, stopped early after an imaginary phonon (8 atoms, 324 k-points, 12-point q-mesh): 5.0 min on 60 vCPUs (Intel Xeon).", "Together these used 5.0 vCPU-hours."]}}